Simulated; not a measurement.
{"formula": "TlCa2ScBr8", "space_group": "P2/m", "property": "Bader charges", "method": {"name": "r²SCAN+rVV10, with Bader's analysis of the density", "program": "our DFT code", "known_error": "In our tests on over 100 crystals, our DFT code's and VASP's mean charges of an element differed by 0.01 e in the median, and by about 0.3 e at most, in perchlorates, where our DFT code's match a calculation with all the electrons."}, "notes": ["Sites are numbered by element in the order of the structure's list, and are given only where an element's atoms differ by 0.05 e or more.", "A Bader charge is not an oxidation state: in a salt it's usually smaller, and in an alloy it also counts how the atoms share the space.", "Our own script averages the atoms' charges, and gives any maximum of the density on a bond between two like atoms of a non-metal or metalloid to those atoms.", "The values leave out spin–orbit coupling.", "The remaining notes are on the crystal's structure and ground state.", "The gap of a halide in r²SCAN+rVV10 is typically 25 to 35% too narrow, by our tests."], "structure": {"cell": {"a": 6.459, "b": 8.858, "c": 6.832, "beta": 90.71}, "sites": [["Tl", "1a", 0, 0, 0], ["Ca", "2l", 0.5, 0.2515, 0.5], ["Sc", "1b", 0, 0.5, 0], ["Br", "2m", 0.2604, 0, 0.6211], ["Br", "2n", 0.2429, 0.5, 0.672], ["Br", "4o", 0.2422, 0.2923, 0.1532]], "relaxed_in": "r²SCAN+rVV10", "starting_structure": "a calculated one from the Alexandria database"}, "values": {"mean_charges_e": {"Tl": 0.69, "Ca": 1.58, "Sc": 1.94, "Br": -0.72}, "charges_of_unlike_sites_e": {"Br1": -0.75, "Br2": -0.75, "Br3": -0.7}, "mean_basin_volumes_Å3": {"Tl": 30.5, "Ca": 14.3, "Sc": 10.6, "Br": 39.5}}, "ground_state": {"method": "r²SCAN+rVV10", "program": "our DFT code", "energy_above_hull_meV_per_atom": 72, "magnetic_order": "none"}, "run_times": {"this_property": ["Our DFT code, r²SCAN+rVV10 single point with Bader charges (12 atoms, 96 k-points): 18 s on 16 vCPUs (Intel Xeon)."]}}